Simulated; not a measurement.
{"formula": "BaMo3(BO3)4", "space_group": "C2", "property": "altermagnetism and spin splitting", "method": {"name": "r²SCAN+U (U = 2.7 eV on Mo)", "program": "dft", "known_error": "Its classing of a given order agreed with a second analysis for all 137 antiferromagnets in our tests, so it is as sure as the calculated order and structure."}, "notes": ["The remaining notes are on the crystal's structure and ground state.", "The gap in r²SCAN+U may be too narrow, but a U on Mo or W can also open a gap in a crystal that is really a metal.", "r²SCAN+U can choose the wrong magnetic order, or give one to a crystal that really has none.", "With a U, an order of the d orbitals can distort a crystal far more than it really does."], "caution": "The crystal's structure or ground state is in some doubt; see the notes after the results.", "values": {"is_altermagnet": false, "largest_spin_moment_within_a_sphere_μB": 1.68}, "structure": {"cell": {"a": 7.881, "b": 9.833, "c": 6.368, "beta": 111.31}, "sites": [["Ba", "2a", 0, 0, 0], ["Mo", "2a", 0, 0.4409, 0], ["Mo", "4c", 0.2229, 0.7763, 0.5573], ["B", "2b", 0, 0.0587, 0.5], ["B", "2b", 0, 0.4984, 0.5], ["B", "4c", 0.2203, 0.7189, 0.0646], ["O", "2b", 0, 0.6378, 0.5], ["O", "2b", 0, 0.9166, 0.5], ["O", "4c", 0.0631, 0.4276, 0.354], ["O", "4c", 0.0894, 0.1226, 0.3826], ["O", "4c", 0.1797, 0.7887, 0.2196], ["O", "4c", 0.182, 0.5832, 0.0175], ["O", "4c", 0.1992, 0.2897, 0.07]], "relaxed_in": "r²SCAN+U (U = 2.7 eV on Mo)", "starting_structure": "a calculated one from the Alexandria database"}, "ground_state": {"method": "r²SCAN+U", "program": "dft", "energy_above_hull_meV_per_atom": 66, "magnetic_order": "antiferromagnetic"}, "notes_on_the_results": {"notes": ["In the calculated order, spins are opposed in all of the Mo1–Mo2 pairs at 3.30 Å and in all of the Mo2–Mo2 pairs at 3.32 Å. An element's sites are numbered as they come in the structure. The real crystal's pattern can be another.", "It isn't an altermagnet, since a translation takes one spin's atoms to the other's, which makes the two spins' bands the same at every k-point. None of the orders that were searched is one.", "The remaining notes are on the crystal's structure and ground state.", "The crystal's relaxation began in space group R32 with 20 atoms in the primitive cell, and didn't keep that symmetry.", "Against the structure on which the magnetic orders were first compared, the lowest one's relaxation shifts atoms by up to 0.11 Å.", "A U works against bonds between atoms of Mo or W, and favours moments in their place. In this crystal, atoms of Mo or W have moments, and their polyhedra share edges or faces. Not all such neighbours really bond. But if these do, their moments, their couplings and the gap may be false, and a form with shorter bonds may be more stable. An oxide may also seem much more stable than it is: of 36 with such moments, the U lowered the energy above the hull in 28, and by over 100 meV per atom in 11."]}}